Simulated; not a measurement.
{"formula": "SrP2O6", "space_group": "P-1", "property": "electric field gradients and quadrupole couplings", "method": {"name": "r²SCAN", "program": "dft", "known_error": "In our tests on 74 crystals, 83 quadrupole couplings of various elements lay typically 10% from the measured ones, and within 25% four times in five, though small ones can be far off."}, "notes": ["The gradients are for atoms at rest. Vzz is the tensor's principal value of largest size. A coupling is the size of eQVzz/h, for the isotope's tabulated quadrupole moment Q (Stone, IAEA, INDC(NDS)-0833, 2021). A site's number counts its element's sites in the structure's order.", "The remaining notes are on the crystal's structure and ground state.", "The gap in r²SCAN is typically 20 to 30% too narrow, by our tests."], "caution": "The crystal's structure or ground state is in some doubt; see the notes after the results.", "values": {"sites": {"Sr": {"Vzz_1e21_V_per_m2": -5.27, "asymmetry": 0.66, "isotope": "87Sr", "quadrupole_coupling_size_MHz": 38.8, "highest_NQR_line_MHz": 6.24}, "P1": {"Vzz_1e21_V_per_m2": -7.22, "asymmetry": 0.72}, "P2": {"Vzz_1e21_V_per_m2": -8.54, "asymmetry": 0.48}, "O1": {"Vzz_1e21_V_per_m2": 7.78, "asymmetry": 0.4, "Vzz_axis": "towards a neighbouring P", "isotope": "17O", "quadrupole_coupling_size_MHz": 4.82, "highest_NQR_line_MHz": 1.4}, "O2": {"Vzz_1e21_V_per_m2": 13.2, "asymmetry": 0.27, "Vzz_axis": "at 21° to its shortest bond (to P)", "isotope": "17O", "quadrupole_coupling_size_MHz": 8.19, "highest_NQR_line_MHz": 2.42}, "O3": {"Vzz_1e21_V_per_m2": 8.09, "asymmetry": 0.27, "Vzz_axis": "towards a neighbouring P", "isotope": "17O", "quadrupole_coupling_size_MHz": 5.01, "highest_NQR_line_MHz": 1.48}, "O4": {"Vzz_1e21_V_per_m2": 8.11, "asymmetry": 0.42, "Vzz_axis": "towards a neighbouring P", "isotope": "17O", "quadrupole_coupling_size_MHz": 5.02, "highest_NQR_line_MHz": 1.46}, "O5": {"Vzz_1e21_V_per_m2": 13.0, "asymmetry": 0.43, "Vzz_axis": "at 25° to its shortest bond (to P)", "isotope": "17O", "quadrupole_coupling_size_MHz": 8.07, "highest_NQR_line_MHz": 2.34}, "O6": {"Vzz_1e21_V_per_m2": 8.26, "asymmetry": 0.2, "Vzz_axis": "towards a neighbouring P", "isotope": "17O", "quadrupole_coupling_size_MHz": 5.11, "highest_NQR_line_MHz": 1.52}}}, "structure": {"cell": {"a": 5.726, "b": 7.207, "c": 7.432, "alpha": 110.71, "beta": 111.33, "gamma": 94.04}, "sites": [["Sr", "2i", 0.2009, 0.3289, 0.1754], ["P", "2i", 0.1952, 0.3221, 0.6815], ["P", "2i", 0.2472, 0.9408, 0.7233], ["O", "2i", 0.0592, 0.9668, 0.8216], ["O", "2i", 0.0934, 0.8047, 0.4722], ["O", "2i", 0.1749, 0.4571, 0.8793], ["O", "2i", 0.3155, 0.4146, 0.5763], ["O", "2i", 0.3504, 0.1548, 0.7253], ["O", "2i", 0.4707, 0.8558, 0.7978]], "relaxed_in": "r²SCAN", "starting_structure": "a calculated one from the Alexandria database"}, "ground_state": {"method": "r²SCAN", "program": "dft", "energy_above_hull_meV_per_atom": 34, "magnetic_order": "none"}, "notes_on_the_results": {"notes": ["By Löwdin's projections, O2's p orbital along the axis of Vzz holds 1.48 electrons, and the two across it 1.81 each on average; O5's p orbital along the axis of Vzz holds 1.47 electrons, and the two across it 1.80 each on average; O6's p orbital along the axis of Vzz holds 1.56 electrons, and the two across it 1.76 each on average. These counts move charge from anions to cations, so they compare only between sites with like neighbours, and to about 0.03 electron. In our tests such counts followed large changes of a gradient, but not always those of about 10%.", "The remaining notes are on the crystal's structure and ground state.", "The crystal's relaxation moved far from the starting structure.", "The crystal lies 34 meV per atom above another structure of this formula, a measured one (COD 8104077) in space group P2_1/c."]}, "run_times": {"this_property": ["r²SCAN single point with electric field gradients (18 atoms, 175 k-points): 10 s on 16 vCPUs (AMD EPYC).", "r²SCAN single point (18 atoms, 175 k-points): 15 s on 16 vCPUs (AMD EPYC).", "Together these used 6.7 vCPU-minutes."]}}